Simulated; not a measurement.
{"material": "amorphous Ge₂₉Ga₂₈Te₂₆Se₁₇", "family": "infrared chalcogenide glasses", "design": {"base": "Ge", "second": "Se", "second_percent": 17, "third": "Te", "third_percent": 26, "fourth": "Ga", "fourth_percent": 28}, "nominal_atomic_percent": {"Ga": 28.0, "Ge": 29.0, "Se": 17.0, "Te": 26.0}, "method": "One cell of this glass, which learned potentials quenched from the melt and DFT then relaxed. One cell's values scatter about the glass's. The melts were cooled under a load, which was chosen to bring six trial glasses near their measured densities. So fast a quench leaves more disorder than a real glass has, and the composition may really crystallise or unmix. VASP then calculated the cells in r²SCAN+rVV10 at one k-point, without spin. A cell counts as relaxed if no force is over 0.15 eV/Å. A learned potential proposes how the ions follow a strain or a field, and directions in which it slides are pinned. That can leave one cell's modulus a fifth too high. The moduli are Voigt's averages, an upper bound. Neighbours are counted within 0.4 Å of the sum of their covalent radii but not across four-membered rings, and their means are over the atoms. The mean bond length averages each kind of bond's median. The formation energy is from the elements' crystals and molecules, whose runs had their own cutoff and k-meshes, with no correction. The electrons' responses are plain r²SCAN's. The spectrum is of independent electrons on a finer mesh, with the empty bands raised by HSE06's shift. Tauc's line is fitted where α is 100,000 to 400,000 per cm. The index is at 1550 nm, from that spectrum alone. The index leaves out the defects' absorption, below the Tauc gap or under 0.25 eV in r²SCAN. A nearly gapless cell's index can be a fifth from the others'.", "check_against_measurements": {"summary": "Against measurements on chalcogenide films and glasses, this method's mean error, and its root-mean-square error in a change, were: density 3% low and 4% (32 cases, and 1 with no value); Young's modulus 14% low and 20% (32 cases); index 7% high and 11% (18 cases); dielectric constant κ 4% high and 24% (8 cases, and 2 with no value); Tauc gap 22% low and 29% (27 cases). Over amorphous materials of all sorts, they were 1% high and 2% for 50 bond lengths, and 1% high and 13% for 53 coordination numbers. Between like materials the Tauc gap did no better than predicting no change. There were too few cases to judge dielectric constant κ. No formation energy or thermal conductivity was compared.", "properties": {"density": {"bar": "met", "least_change_taken_as_resolved": "10%"}, "Young's modulus": {"bar": "missed, with an error in a change of 20%, against a bar of 13% and 44% for predicting no change", "least_change_taken_as_resolved": "22%"}, "refractive index": {"bar": "missed, with an error in a change of 11%, against a bar of 3.5% and 22% for predicting no change", "least_change_taken_as_resolved": "13%"}, "mean bond length": {"bar": "missed, with an error in a change of 2.7% among films, against a bar of 2% and 22% for predicting no change", "least_change_taken_as_resolved": "4%"}, "mean coordination number": {"bar": "missed, with an error in a change of 13% (15% among films), against a bar of 10% and 69% for predicting no change", "least_change_taken_as_resolved": "17%"}}, "failed": {"Tauc gap, between like materials": "an error in a change of 29%, against a bar of 9% and 24% for predicting no change"}}, "atoms_in_the_cell": {"Ga": 28, "Ge": 29, "Se": 17, "Te": 26}, "density_g_per_cm3": 5.09, "youngs_modulus_gpa": 39.668, "mean_coordination": 3.38, "mean_bond_length_angstrom": 2.56, "formation_energy_ev_per_atom": -0.183, "static_dielectric_constant": 17.687, "refractive_index": 3.642, "tauc_gap_ev": 0.919, "bulk_modulus_gpa": 26.522, "shear_modulus_gpa": 15.858, "electronic_dielectric_constant": 11.384, "hse06_gap_between_levels_at_gamma_ev": 0.847, "failures": [], "structure_from_the_learned_potential": {"cubic_cell_side_angstrom": 14.22, "positions_angstrom": {"Ga": [[9.921, 7.68, 1.9], [8.79, 2.586, 13.886], [9.736, 0.261, 4.935], [4.297, 6.198, 5.476], [13.315, 9.982, 6.48], [8.036, 10.448, 9.823], [10.642, 9.513, 4.958], [2.967, 7.198, 12.419], [2.678, 0.638, 1.683], [7.418, 1.062, 1.99], [1.419, 10.446, 12.736], [8.922, 11.665, 2.385], [10.282, 1.696, 7.951], [13.262, 3.888, 9.056], [5.636, 0.531, 7.604], [4.546, 3.686, 3.548], [6.467, 2.236, 11.059], [5.943, 6.818, 9.099], [6.181, 2.993, 7.022], [12.807, 11.929, 10.063], [12.019, 4.071, 0.592], [2.05, 9.448, 4.454], [13.251, 7.352, 12.923], [6.703, 5.518, 1.095], [3.526, 7.125, 2.019], [10.341, 6.885, 11.028], [11.779, 9.651, 9.892], [4.071, 4.015, 8.067]], "Ge": [[13.628, 13.073, 0.896], [4.823, 6.06, 11.195], [6.628, 12.212, 10.892], [11.121, 13.703, 10.878], [1.218, 9.81, 2.118], [7.609, 9.241, 0.022], [13.852, 1.643, 5.461], [11.075, 2.019, 13.945], [13.057, 2.003, 3.064], [9.236, 14.2, 9.336], [11.106, 3.147, 9.735], [0.723, 0.005, 13.179], [2.362, 11.745, 7.992], [9.399, 4.791, 10.247], [8.026, 3.842, 11.975], [2.133, 3.318, 6.638], [8.36, 12.656, 5.957], [11.792, 1.733, 11.656], [9.606, 14.026, 2.563], [3.788, 9.97, 9.453], [0.094, 3.926, 13.91], [14.153, 2.169, 12.133], [1.03, 6.195, 13.636], [13.07, 10.647, 1.574], [7.588, 12.906, 13.092], [2.877, 10.831, 0.515], [6.805, 0.179, 9.767], [11.791, 0.458, 1.474], [2.145, 0.998, 5.634]], "Se": [[14.055, 11.95, 7.822], [6.834, 0.951, 13.704], [9.964, 9.911, 0.954], [2.566, 4.69, 4.617], [9.677, 9.233, 11.256], [4.475, 11.383, 11.371], [7.439, 7.649, 2.06], [11.937, 4.092, 2.995], [3.071, 0.176, 13.626], [3.856, 6.515, 7.816], [12.304, 11.167, 4.625], [6.204, 4.726, 4.999], [4.324, 8.155, 4.07], [6.033, 12.879, 6.167], [0.899, 2.843, 10.043], [1.926, 8.818, 10.919], [4.38, 4.885, 1.402]], "Te": [[4.335, 8.6, 0.003], [6.58, 11.656, 0.999], [6.971, 6.109, 12.727], [13.753, 4.213, 6.499], [10.194, 12.59, 13.066], [7.776, 5.118, 8.184], [10.869, 6.347, 13.873], [8.285, 3.696, 2.043], [2.943, 0.239, 8.16], [3.0, 11.624, 5.475], [4.895, 1.103, 3.236], [13.049, 9.922, 13.156], [0.771, 8.066, 6.2], [8.875, 2.551, 5.921], [1.069, 13.204, 2.92], [12.883, 7.106, 10.293], [11.145, 7.151, 4.026], [0.916, 7.015, 1.936], [8.16, 10.375, 4.597], [0.946, 12.598, 11.145], [11.931, 0.144, 6.498], [6.613, 9.137, 8.143], [11.195, 8.607, 7.457], [1.144, 2.848, 1.87], [4.141, 3.547, 10.783], [9.629, 11.872, 8.176]]}}, "structure_relaxed_by_dft": {"cubic_cell_side_angstrom": 14.169, "positions_angstrom": {"Ga": [[9.869, 7.66, 1.841], [8.726, 2.563, 13.852], [9.81, 0.293, 4.95], [4.291, 6.218, 5.485], [13.298, 9.928, 6.494], [8.08, 10.371, 9.776], [10.621, 9.438, 4.946], [2.924, 7.21, 12.344], [2.628, 0.681, 1.71], [7.321, 1.028, 2.019], [1.408, 10.436, 12.734], [8.849, 11.593, 2.385], [10.258, 1.72, 7.87], [13.193, 3.953, 9.021], [5.725, 0.612, 7.493], [4.506, 3.673, 3.594], [6.406, 2.171, 11.048], [5.92, 6.794, 9.088], [6.08, 3.065, 6.994], [12.852, 11.941, 9.979], [11.948, 4.032, 0.563], [2.038, 9.396, 4.446], [13.179, 7.343, 12.874], [6.618, 5.496, 1.117], [3.484, 7.057, 2.017], [10.323, 6.855, 10.871], [11.839, 9.635, 9.883], [4.0, 4.04, 8.048]], "Ge": [[13.526, 12.962, 0.858], [4.782, 6.049, 11.172], [6.653, 12.097, 10.869], [11.074, 13.657, 10.793], [1.13, 9.737, 2.145], [7.499, 9.233, 0.005], [13.782, 1.659, 5.446], [10.993, 1.964, 13.888], [12.968, 1.978, 3.056], [9.206, 14.154, 9.244], [11.063, 3.149, 9.71], [0.719, 0.053, 13.16], [2.507, 11.689, 7.972], [9.306, 4.74, 10.188], [7.97, 3.811, 11.944], [2.017, 3.392, 6.687], [8.445, 12.616, 5.967], [11.759, 1.712, 11.604], [9.588, 13.932, 2.571], [3.838, 9.828, 9.409], [0.083, 3.923, 13.823], [14.108, 2.174, 12.06], [1.019, 6.171, 13.571], [12.928, 10.56, 1.681], [7.555, 12.854, 13.053], [2.827, 10.821, 0.614], [6.772, 0.125, 9.717], [11.746, 0.429, 1.463], [2.146, 1.138, 5.538]], "Se": [[14.114, 11.886, 7.783], [6.742, 0.944, 13.632], [9.864, 9.897, 0.922], [2.549, 4.728, 4.632], [9.71, 9.191, 11.233], [4.55, 11.151, 11.375], [7.391, 7.635, 2.053], [11.832, 4.048, 2.975], [3.081, 0.261, 13.597], [3.806, 6.555, 7.818], [12.299, 11.105, 4.618], [6.195, 4.751, 4.962], [4.31, 8.143, 4.027], [6.129, 12.814, 6.171], [0.849, 2.729, 9.908], [1.871, 8.834, 10.869], [4.324, 4.805, 1.404]], "Te": [[4.279, 8.554, 0.015], [6.508, 11.673, 1.056], [6.933, 6.073, 12.712], [13.572, 4.253, 6.433], [10.153, 12.58, 13.031], [7.752, 5.112, 8.1], [10.779, 6.312, 13.757], [8.222, 3.664, 2.038], [3.017, 0.284, 8.01], [3.048, 11.565, 5.421], [4.832, 1.066, 3.35], [12.968, 9.908, 13.113], [0.809, 8.015, 6.239], [9.008, 2.653, 5.786], [1.037, 13.129, 2.865], [12.895, 7.002, 10.219], [11.177, 7.122, 3.922], [0.875, 6.961, 1.954], [8.156, 10.328, 4.612], [1.019, 12.6, 11.114], [11.954, 0.106, 6.557], [6.639, 9.082, 8.105], [11.136, 8.534, 7.425], [1.1, 2.885, 1.899], [4.095, 3.522, 10.767], [9.681, 11.775, 8.155]]}}, "run_times": ["melt and quench on a learned NEP in LAMMPS, and an anneal on PET-MAD-S 1.6, 6 runs (100 atoms): 732 to 769 s each on 4 vCPUs (Intel Xeon).", "r²SCAN+rVV10 relaxation in VASP, 6 runs (100 atoms): 334 to 838 s each on 16 vCPUs (AMD EPYC, Intel Xeon).", "r²SCAN response to a field in VASP, 4 runs (100 atoms): 1,175 to 3,527 s each on 16 vCPUs (AMD EPYC, Intel Xeon).", "r²SCAN+rVV10 force constants in VASP, 4 runs (100 atoms): 384 to 663 s each on 16 vCPUs (AMD EPYC, Intel Xeon).", "r²SCAN+rVV10 elastic constants in VASP, 6 runs (100 atoms): 574 to 1,224 s each on 16 vCPUs (AMD EPYC, Intel Xeon).", "HSE06 levels in VASP, 4 runs (100 atoms): 216 to 311 s each on 16 vCPUs (AMD EPYC).", "r²SCAN optical spectrum in VASP, 4 runs (100 atoms): 326 to 616 s each on 16 vCPUs (AMD EPYC, Intel Xeon)."]}